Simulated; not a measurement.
{"formula": "Ba3Sr3Sb2P4", "space_group": "P-62m", "property": "orbital make-up of the electronic states", "method": {"name": "r²SCAN+rVV10, with Löwdin's projections of the states", "program": "our DFT code", "known_error": "In our tests on 61 crystals, our DFT code and VASP agreed within 0.05 eV on a centre and 1 point on a share nine times in ten, but another choice of orbitals often changes a share by 10 to 60% of itself, and typically moves a centre by 0.1 eV, or by 0.3 for an early metal's d and 0.7 for a metal's p."}, "notes": ["Our DFT code projects the states on free atoms' orbitals, made orthogonal by Löwdin's method, and our own script averages over energy, so counts and shares are approximate.", "A shell's centre is the mean energy of the middle 80% of its filled states, over all its element's atoms, and its marks are the means around their 10% and 90% points. Its count includes its share of the bonds, so a formally empty shell has one too.", "Energies are from the valence-band top, and states are counted down to −17 eV. A shell may have gaps between its marks, so its centre is a mean and needn't be a level. Weight in a distant band can pull a mark far out, and the centre too.", "The shares of the highest filled and the lowest empty state are means over any states that are degenerate with them. Those within 0.3 eV can differ, since a flatter band nearby can outweigh that state.", "The rest of the states lies in shells that aren't named, such as most elements' outer s, or in no orbital, as between the atoms. Most metals' empty p shells aren't projected on, so their neighbours' counts and shares take in part of that weight.", "The empty d shells of Ba and Sr are projected on for the shares, and not for the counts.", "The d shells of Ba and Sr are wide enough to take in part of the neighbours' states, so their weight in the filled states can be too high.", "These states are calculated without spin–orbit coupling, which would split Ba 5p and Sb 5p.", "The remaining notes are on the crystal's structure and ground state.", "Without spin–orbit coupling, a narrow gap in r²SCAN+rVV10 of a compound of Sb, Te, Hg or Tl can be too wide as well as too narrow.", "With spin–orbit coupling a gap in r²SCAN+rVV10 is usually too narrow, so it needn't be nearer the real one than the gap without."], "values": {"filled_shells": {"Ba 5p": {"electrons_per_atom": 6.0, "centre_eV": -13.52, "lower_mark_eV": -13.7, "upper_mark_eV": -13.2}, "Sb 5s": {"electrons_per_atom": 1.8, "centre_eV": -8.56, "lower_mark_eV": -9.7, "upper_mark_eV": -6.4}, "Sb 5p": {"electrons_per_atom": 4.4, "centre_eV": -1.65, "lower_mark_eV": -3.9, "upper_mark_eV": -0.6}, "P 3p": {"electrons_per_atom": 4.5, "centre_eV": -1.97, "lower_mark_eV": -4.3, "upper_mark_eV": -0.5}}, "shares_within_0.3_eV_of_the_valence_band_top_percent": {"P 3p": 40, "Sb 5p": 34, "Sr 4d": 12, "Ba 5d": 11, "the rest": 3}, "shares_within_0.3_eV_of_the_conduction_band_bottom_percent": {"Sb 5p": 33, "Ba 5d": 25, "Sr 4d": 18, "P 3p": 9, "Sb 5s": 6, "the rest": 9}, "shares_of_the_highest_filled_state_percent": {"P 3p": 40, "Sb 5p": 39, "Ba 5d": 10, "Sr 4d": 10, "the rest": 2}, "shares_of_the_lowest_empty_state_percent": {"Ba 5d": 47, "P 3p": 23, "Sr 4d": 2, "Sb 5s": 1, "Sb 5p": 1, "the rest": 26}}, "structure": {"cell": {"a": 8.475, "c": 6.476}, "sites": [["Ba", "3f", 0.3776, 0, 0], ["Sr", "3g", 0.6697, 0, 0.5], ["Sb", "2e", 0, 0, 0.2197], ["P", "4h", "1/3", "2/3", 0.3216]], "relaxed_in": "r²SCAN+rVV10", "starting_structure": "a calculated one from the Open Quantum Materials Database"}, "ground_state": {"method": "r²SCAN+rVV10", "program": "our DFT code", "energy_above_hull_meV_per_atom": 35, "magnetic_order": "none"}, "notes_on_the_results": {"notes": ["The highest energy at which Ba 5p holds most of the states is −13.40 eV, and the next band begins 2.10 eV above that."]}, "run_times": {"this_property": ["Our DFT code, r²SCAN+rVV10 single point with density of states, 2 runs (12 atoms, 80 k-points, 576-point k-mesh for the density of states): 32 to 34 s each on 16 vCPUs (AMD EPYC).", "Of these, the runs added for the analysis of the shells (methods run: r²SCAN+rVV10) used 9.1 vCPU-minutes.", "Of these, the runs added for the analysis of the band edges (methods run: r²SCAN+rVV10) used 8.5 vCPU-minutes.", "A calculation may also rest on runs that weren't added for it."]}}